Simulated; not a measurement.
{"formula": "Rb3ThPu2Se6", "space_group": "C2/m", "property": "Bader charges", "method": {"name": "r²SCAN+rVV10, with Bader's analysis of the density", "program": "our DFT code", "known_error": "In our tests on over 100 crystals, our DFT code's and VASP's mean charges of an element differed by 0.01 e in the median, and by about 0.3 e at most, in perchlorates, where our DFT code's match a calculation with all the electrons."}, "notes": ["A Bader charge is not an oxidation state: in a salt it's usually smaller, and in an alloy it also counts how the atoms share the space.", "Our own script averages the atoms' charges, and gives any maximum of the density on a bond between two like atoms of a non-metal or metalloid to those atoms.", "Electrons between the atoms, as in an electride, count as an atom's unless the density has a maximum there.", "The values leave out spin–orbit coupling.", "The remaining notes are on the crystal's structure and ground state.", "A partly filled 5f shell has several states in r²SCAN, and a calculation can end in one that is up to 0.1 eV per atom above the lowest, with another gap and another ranking of the magnetic orders. In our tests, r²SCAN's volumes for metals with moments on plutonium ran from 6% too small to 10% too large.", "The ground state's moments on plutonium are the spins alone, without the orbital moments that spin–orbit coupling brings. The real moments on plutonium, and their order, may be quite different, and in many such metals they vanish.", "r²SCAN+rVV10 can give a metal moments that are too large, or that the real one lacks, and can choose the wrong order."], "caution": "The crystal's structure or ground state is in some doubt; see the notes after the results.", "structure": {"cell": {"a": 7.515, "b": 13.071, "c": 8.274, "beta": 107.71}, "sites": [["Rb", "2a", 0, 0, 0], ["Rb", "4g", 0, 0.3309, 0], ["Th", "2d", 0, 0.5, 0.5], ["Pu", "4h", 0, 0.1665, 0.5], ["Se", "4i", 0.2394, 0, 0.7023], ["Se", "8j", 0.2307, 0.3366, 0.7019]], "relaxed_in": "r²SCAN+rVV10", "starting_structure": "a calculated one from the Alexandria database"}, "values": {"mean_charges_e": {"Rb": 0.79, "Th": 2.22, "Pu": 1.62, "Se": -1.3}, "mean_basin_volumes_Å3": {"Rb": 28.7, "Th": 22.5, "Pu": 23.1, "Se": 38.7}}, "ground_state": {"method": "r²SCAN+rVV10", "program": "our DFT code", "energy_above_hull_meV_per_atom": 0, "magnetic_order": "ferromagnetic", "kind_of_order_is_decided_in_this_method": false}, "notes_on_the_results": {"notes": ["The remaining notes are on the crystal's structure and ground state.", "The magnetic order is undecided, since the lowest states are too close to rank with confidence.", "The ground state's Fermi level lies less than 0.1 eV above a gap of about 0.4 eV, with 1 electron between them for every 12 atoms. DFT can miss strong correlation in the 5f bands of plutonium, so the real states at the Fermi level may be quite different."]}, "run_times": {"this_property": ["Our DFT code, r²SCAN+rVV10 single point with Bader charges (12 atoms, 240 k-points, spin-polarised): 16 min on 16 vCPUs (Intel Xeon)."]}}